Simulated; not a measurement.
{"formula": "BaCa2Y", "space_group": "P4/mmm", "property": "magnetic moments under pressure", "method": {"name": "r²SCAN, from cells of slightly less and more volume with the shape and atoms relaxed, at 0 K", "program": "dft", "known_error": "In our tests of r²SCAN on three strongly magnetic metals, the net moment's fall with pressure was within 12% of the measured one in two of them, but three times too small in YFe₂, and in 29 crystals whose d ln m/d ln V was 1 or more, another meta-GGA found no magnetic order in half, and typically differed by a factor of two in the rest."}, "caution": "Some of these results are doubtful; see the notes after them.", "values": {"log_moment_slope_with_log_volume": 1.29, "hydrostatic_bulk_modulus_GPa": 16.5}, "structure": {"cell": {"a": 4.325, "c": 9.552}, "sites": [["Ba", "1a", 0, 0, 0], ["Ca", "2h", 0.5, 0.5, 0.292], ["Y", "1b", 0, 0, 0.5]], "relaxed_in": "r²SCAN", "starting_structure": "a calculated one from the Alexandria database"}, "ground_state": {"method": "r²SCAN", "program": "dft", "energy_above_hull_meV_per_atom": 115, "magnetic_order": "antiferromagnetic"}, "notes_on_the_results": {"notes": ["With 2% less and more volume (steps of 0.02 in ln V), and the shape and atoms relaxed, in the same magnetic order, the pressure changes by +0.34 and −0.32 GPa, which is a bulk modulus of 16.5 GPa. Each 1% of volume changes a by 0.27% and c by 0.47%.", "The integral of the spin density's size, which is 0.37 μB per atom, changes by −2.79% when squeezed and by +2.37% when stretched, so d ln m/d ln V is 1.29.", "Its elastic constants didn't settle whether the structure is mechanically stable, and these results are for it with its symmetry kept.", "The remaining notes are on the crystal's structure and ground state.", "Only some starts reach its moments, and DFT often gives such a metal moments that the real one lacks, so this one's may not be real.", "In its magnetic order, a distortion strains the crystal by up to 0.3%, which is averaged out in the structure that is given."]}, "run_times": {"this_property": ["r²SCAN relaxation in a fixed cell, 6 runs (8 atoms, 280 k-points, spin-polarised): from 38 s to 58 s (both of those: 1 step) on 16 vCPUs (Intel Xeon), summing to 4.8 min."]}}